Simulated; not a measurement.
{"material": "amorphous Hf₅₁Al₂₅La₂₄ oxide", "family": "amorphous high-κ oxides", "design": {"base": "Hf", "second": "La", "second_percent": 24, "third": "Al", "third_percent": 25, "fourth": null, "fourth_percent": 0, "nitrogen": 0}, "nominal_atomic_percent": {"Al": 9.07, "Hf": 18.51, "La": 8.71, "O": 63.7}, "method": "One cell of this glass, which learned potentials quenched from the melt and DFT then relaxed. One cell's values scatter about the glass's. Springs kept the hot anions from pairing. So fast a quench leaves more disorder than a real glass has, and the composition may really crystallise or unmix. VASP then calculated the cells in r²SCAN+rVV10 at one k-point, without spin. A cell counts as relaxed if no force is over 0.15 eV/Å. A learned potential proposes how the ions follow a strain or a field, and directions in which it slides are pinned. That can leave one cell's modulus a fifth too high. The moduli are Voigt's averages, an upper bound. Neighbours are counted within 1.32 times the cation's usual distance to its three nearest anions, and their means are over the cations. The mean bond length averages each kind of bond's median. The formation energy is from the elements' crystals and molecules, whose runs had their own cutoff and k-meshes, with no correction. The electrons' responses are plain r²SCAN's. The spectrum is of independent electrons on a finer mesh, with the empty bands raised by HSE06's shift. Tauc's line is fitted where α is 30,000 to 200,000 per cm, and no gap is given where it ends well below the cells' lowest transitions. The index is at 633 nm, from ε∞ in a finite field, with that spectrum's dispersion.", "check_against_measurements": {"summary": "Against measurements on dense films and bulk glasses of oxides and oxynitrides, this method's mean error, and its root-mean-square error in a change, were: density 1% low and 5% (45 cases); Young's modulus 18% low and 21% (29 cases); index 1% high and 3% (34 cases); dielectric constant κ 3% low and 37% (76 cases); Tauc gap 13% low and 23% (31 cases, and 1 with no value). Over amorphous materials of all sorts, they were 1% high and 2% for 50 bond lengths, and 1% high and 13% for 53 coordination numbers. No formation energy or thermal conductivity was compared.", "properties": {"density": {"bar": "met", "least_change_taken_as_resolved": "12%"}, "Young's modulus": {"bar": "missed, with an error in a change of 21% (23% among films), against a bar of 11% and 64% for predicting no change", "least_change_taken_as_resolved": "26%"}, "refractive index": {"bar": "missed, with an error in a change of 4.1% among films, against a bar of 3.5% and 19% for predicting no change", "least_change_taken_as_resolved": "7%"}, "dielectric constant κ": {"bar": "missed, with an error in a change of 37% (45% among films), against a bar of 15% and 90% for predicting no change", "least_change_taken_as_resolved": "57%"}, "Tauc gap": {"bar": "missed, with an error in a change of 23%, against a bar of 9% and 39% for predicting no change", "least_change_taken_as_resolved": "26%"}, "mean bond length": {"bar": "missed, with an error in a change of 2.7% among films, against a bar of 2% and 22% for predicting no change", "least_change_taken_as_resolved": "4%"}, "mean coordination number": {"bar": "missed, with an error in a change of 13% (15% among films), against a bar of 10% and 69% for predicting no change", "least_change_taken_as_resolved": "17%"}}}, "atoms_in_the_cell": {"Al": 9, "Hf": 19, "La": 9, "O": 65}, "density_g_per_cm3": 7.325, "youngs_modulus_gpa": 112.311, "mean_coordination": 6.135, "mean_bond_length_angstrom": 2.153, "formation_energy_ev_per_atom": -3.628, "bulk_modulus_gpa": 103.681, "shear_modulus_gpa": 42.559, "failures": [], "structure_from_the_learned_potential": {"cubic_cell_side_angstrom": 11.054, "positions_angstrom": {"Al": [[8.501, 8.666, 9.168], [1.701, 0.434, 11.038], [1.533, 5.919, 10.467], [10.026, 7.2, 0.749], [4.197, 0.201, 1.386], [10.846, 3.124, 10.8], [1.917, 3.278, 9.202], [2.793, 2.158, 2.804], [6.616, 10.163, 10.468]], "Hf": [[4.561, 0.36, 4.467], [6.124, 6.344, 8.089], [1.902, 2.7, 5.679], [8.603, 4.313, 1.392], [6.432, 0.119, 7.425], [1.049, 6.707, 5.001], [4.013, 5.55, 5.055], [0.469, 8.592, 9.0], [10.342, 9.047, 3.789], [3.08, 0.729, 7.961], [9.902, 4.081, 4.792], [10.461, 1.885, 2.497], [2.52, 6.417, 7.776], [1.407, 4.824, 2.123], [3.747, 9.086, 9.613], [4.81, 8.479, 6.023], [6.663, 7.168, 0.233], [1.49, 9.731, 6.03], [5.152, 3.246, 7.676]], "La": [[6.077, 3.32, 3.323], [9.55, 5.043, 8.355], [9.722, 10.374, 0.496], [4.303, 4.577, 0.233], [6.988, 2.22, 10.502], [10.26, 0.839, 7.513], [8.12, 0.185, 4.408], [3.664, 7.928, 2.351], [7.658, 6.801, 4.517]], "O": [[8.994, 5.14, 6.138], [2.123, 9.896, 8.197], [3.171, 3.787, 2.148], [0.117, 3.046, 8.979], [3.173, 10.219, 0.139], [0.465, 6.282, 8.921], [4.96, 7.553, 4.293], [0.261, 6.073, 0.711], [2.279, 1.479, 9.67], [10.695, 10.34, 5.479], [4.397, 5.276, 7.132], [10.608, 3.782, 1.579], [2.77, 2.861, 7.593], [7.027, 9.667, 8.68], [10.162, 10.978, 2.778], [3.076, 7.262, 5.908], [2.687, 5.005, 9.25], [4.66, 1.359, 6.736], [3.552, 3.639, 4.913], [10.41, 8.428, 1.892], [4.356, 7.758, 8.029], [8.324, 9.001, 3.854], [4.569, 1.604, 2.62], [6.606, 4.049, 1.042], [6.264, 1.476, 4.578], [1.368, 8.665, 4.251], [5.678, 0.33, 0.351], [8.082, 0.302, 10.276], [7.812, 8.904, 11.008], [5.884, 5.111, 4.641], [9.411, 2.219, 4.199], [10.174, 7.328, 4.8], [2.468, 1.017, 1.482], [4.647, 10.634, 8.622], [8.276, 0.418, 6.656], [1.437, 3.917, 10.955], [10.007, 8.053, 10.264], [5.368, 8.738, 10.727], [1.652, 5.242, 6.321], [9.149, 3.794, 10.459], [8.472, 6.36, 0.953], [2.746, 1.25, 4.417], [11.018, 3.002, 6.134], [0.659, 10.168, 10.373], [1.103, 2.785, 3.362], [6.539, 7.455, 6.468], [8.539, 2.215, 1.696], [0.031, 1.445, 0.424], [6.781, 4.509, 7.914], [7.928, 6.981, 8.927], [9.849, 9.557, 8.306], [4.748, 3.043, 9.545], [2.525, 6.104, 3.586], [5.527, 6.718, 1.715], [1.502, 0.778, 6.653], [2.283, 7.63, 9.72], [3.461, 10.053, 5.713], [4.424, 10.155, 2.839], [0.961, 7.956, 6.995], [0.211, 5.215, 3.824], [2.68, 6.1, 0.875], [6.701, 1.934, 8.178], [5.591, 6.095, 10.027], [8.395, 4.664, 3.385], [5.972, 10.167, 5.656]]}}, "structure_relaxed_by_dft": {"cubic_cell_side_angstrom": 11.033, "positions_angstrom": {"Al": [[8.485, 8.651, 9.137], [1.706, 0.418, 11.029], [1.53, 5.913, 10.437], [10.014, 7.184, 0.731], [4.188, 0.189, 1.404], [10.828, 3.106, 10.785], [1.934, 3.256, 9.198], [2.793, 2.155, 2.82], [6.591, 10.138, 10.434]], "Hf": [[4.549, 0.372, 4.487], [6.101, 6.326, 8.071], [1.882, 2.718, 5.672], [8.588, 4.315, 1.379], [6.415, 0.122, 7.409], [1.057, 6.706, 4.985], [4.011, 5.536, 5.037], [0.47, 8.567, 8.973], [10.336, 9.036, 3.764], [3.074, 0.725, 7.938], [9.868, 4.097, 4.776], [10.435, 1.882, 2.5], [2.515, 6.402, 7.758], [1.41, 4.816, 2.121], [3.734, 9.068, 9.594], [4.805, 8.463, 6.017], [6.661, 7.154, 0.207], [1.479, 9.73, 6.012], [5.13, 3.244, 7.649]], "La": [[6.095, 3.305, 3.318], [9.517, 5.011, 8.33], [9.706, 10.354, 0.48], [4.293, 4.577, 0.236], [6.963, 2.214, 10.481], [10.239, 0.88, 7.524], [8.117, 0.184, 4.415], [3.678, 7.919, 2.332], [7.63, 6.808, 4.493]], "O": [[8.957, 5.151, 6.126], [2.112, 9.874, 8.175], [3.172, 3.779, 2.155], [0.121, 3.017, 8.967], [3.168, 10.17, 0.169], [0.463, 6.266, 8.891], [4.957, 7.526, 4.294], [0.255, 6.042, 0.696], [2.273, 1.456, 9.656], [10.665, 10.326, 5.444], [4.389, 5.265, 7.114], [10.585, 3.764, 1.57], [2.772, 2.854, 7.58], [6.998, 9.627, 8.65], [10.137, 10.953, 2.766], [3.077, 7.242, 5.893], [2.679, 4.989, 9.227], [4.648, 1.349, 6.717], [3.561, 3.617, 4.907], [10.41, 8.413, 1.868], [4.338, 7.743, 8.015], [8.314, 8.99, 3.818], [4.563, 1.591, 2.645], [6.598, 4.047, 1.028], [6.256, 1.487, 4.611], [1.383, 8.657, 4.235], [5.667, 0.318, 0.362], [8.06, 0.298, 10.211], [7.794, 8.898, 10.991], [5.884, 5.086, 4.644], [9.386, 2.226, 4.191], [10.162, 7.309, 4.772], [2.473, 1.016, 1.49], [4.64, 10.618, 8.621], [8.259, 0.429, 6.665], [1.441, 3.9, 10.94], [9.978, 8.035, 10.23], [5.352, 8.712, 10.706], [1.667, 5.213, 6.286], [9.126, 3.761, 10.43], [8.465, 6.35, 0.945], [2.722, 1.245, 4.426], [10.971, 3.022, 6.138], [0.671, 10.132, 10.356], [1.103, 2.785, 3.363], [6.535, 7.457, 6.465], [8.505, 2.212, 1.703], [0.037, 1.428, 0.431], [6.771, 4.493, 7.906], [7.892, 6.963, 8.938], [9.833, 9.543, 8.28], [4.703, 3.032, 9.522], [2.527, 6.092, 3.567], [5.545, 6.707, 1.711], [1.481, 0.795, 6.643], [2.273, 7.611, 9.7], [3.456, 10.052, 5.743], [4.398, 10.125, 2.858], [0.968, 7.936, 6.963], [0.218, 5.199, 3.814], [2.671, 6.106, 0.865], [6.671, 1.94, 8.167], [5.554, 6.086, 9.999], [8.388, 4.68, 3.368], [5.962, 10.15, 5.644]]}}, "run_times": ["melt and quench on the learned potential PET-MAD-S 1.6 (with VASP's single points, to correct its pressure), 6 runs (99 to 102 atoms): 6,056 to 7,085 s each on 4 vCPUs (AMD EPYC).", "r²SCAN+rVV10 relaxation in VASP, 6 runs (99 to 102 atoms): 308 to 1,067 s each on 16 vCPUs (AMD EPYC, Intel Xeon).", "r²SCAN response to a field in VASP, 4 runs (99 to 102 atoms): 1,040 to 2,103 s each on 16 vCPUs (AMD EPYC, Intel Xeon).", "r²SCAN+rVV10 force constants in VASP, 4 runs (99 to 102 atoms): 855 to 1,553 s each on 16 vCPUs (AMD EPYC, Intel Xeon).", "r²SCAN+rVV10 elastic constants in VASP, 6 runs (99 to 102 atoms): 1,196 to 1,756 s each on 16 vCPUs (AMD EPYC, Intel Xeon).", "HSE06 levels in VASP, 4 runs (99 to 102 atoms): 230 to 420 s each on 16 vCPUs (AMD EPYC, Intel Xeon).", "r²SCAN optical spectrum in VASP, 4 runs (99 to 102 atoms): 749 to 1,238 s each on 16 vCPUs (AMD EPYC, Intel Xeon)."]}